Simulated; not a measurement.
{"formula": "CaTi4(PO4)6", "space_group": "R-3", "property": "phonon spectrum", "method": {"name": "harmonic phonons by finite displacements in r²SCAN", "program": "The DFT code for the forces and phonopy 4.13 for the interpolation, with our own scripts for the force constants and sums", "known_error": "In our tests of r²SCAN on insulators without moments, the highest optical frequency at Γ, without any longitudinal shift, was typically 1.3% from the measured one (91 crystals) and the entropy at 298 K 1.2% (62), with nine in ten within about 6 and 4%, but one soft polar mode was 30% too low."}, "notes": ["The force constants are from frozen waves at 4 distinct wavevectors, on a superlattice that is at least 16 Å across.", "The LO–TO splitting is from Born charges and ε∞ found by perturbation theory with r²SCAN.", "The optical frequencies at Γ are without the shift of the longitudinal modes.", "The sums over the modes are given whether or not the crystal survives to each temperature, and leave out anharmonicity and thermal expansion.", "An instability between the calculated wavevectors could be missed, as could a weak one to a uniform strain.", "The Debye temperature is that of a Debye spectrum with the same mean frequency, and can lie far from the usual one, which rests on the sound waves.", "The dispersion's lines are in the reciprocal axes of the conventional cell, and run from Γ up to the wave that doubles the primitive cell. A point with * is interpolated, which is least sure for the lowest branches, and can make a real mode imaginary. At ζ = 0 the longitudinal modes have their shift for that direction. Only the lowest and the highest modes are listed, and … stands for the rest.", "Wavevectors q are in the reciprocal axes of the conventional cell.", "The remaining notes are on the crystal's structure and ground state.", "In a wide-gap oxide of Ti, V, Nb, Ta, Mo or W, the gap in r²SCAN is typically 0 to 15% below the measured edge of absorption, by our tests."], "structure": {"cell": {"a": 8.402, "c": 22.045}, "sites": [["Ca", "3a", 0, 0, 0], ["Ti", "6c", 0, 0, 0.1479], ["Ti", "6c", 0, 0, 0.3583], ["P", "18f", 0.0055, 0.2873, 0.7477], ["O", "18f", 0.0015, 0.812, 0.1929], ["O", "18f", -0.0089, 0.8171, 0.9135], ["O", "18f", 0.0666, 0.2134, 0.6949], ["O", "18f", 0.0672, 0.2165, 0.4047]], "relaxed_in": "r²SCAN", "starting_structure": "a calculated one from the Materials Project"}, "values": {"has_imaginary_modes": false, "highest_frequency_cm-1": 1239, "optical_frequencies_at_gamma_cm-1": [72, 72, 81, 81, 124, 126, 126, 149, 149, 155, 165, 165, 167, 172, 181, 182, 182, 201, 204, 204, 209, 225, 225, 234, 241, 241, 247, 262, 262, 279, 279, 289, 289, 290, 291, 301, 310, 316, 316, 331, 341, 341, 342, 342, 357, 357, 360, 369, 369, 387, 427, 427, 427, 430, 430, 439, 451, 456, 456, 480, 531, 531, 534, 534, 565, 566, 582, 586, 586, 595, 609, 609, 630, 642, 642, 660, 660, 680, 963, 963, 976, 976, 988, 988, 991, 991, 999, 1009, 1020, 1020, 1030, 1034, 1034, 1055, 1055, 1057, 1060, 1060, 1079, 1185, 1206, 1221], "highest_longitudinal_frequency_at_gamma_cm-1": 1239, "frequencies_at_zone_boundary_cm-1": {"q = (1/2, 0, 1/2)": [43, 57, 71, 90, 92, 96, 101, 110, 114, 114, 125, 133, 143, 147, 156, 159, 171, 192, 195, 199, 203, 204, 218, 218, 223, 232, 234, 239, 249, 253, 262, 263, 274, 275, 279, 286, 291, 301, 302, 304, 312, 318, 325, 338, 342, 355, 355, 359, 364, 371, 372, 389, 408, 412, 419, 431, 434, 446, 446, 448, 453, 458, 469, 540, 543, 547, 551, 562, 568, 585, 587, 589, 593, 610, 612, 642, 644, 652, 652, 662, 673, 964, 968, 978, 981, 989, 989, 992, 997, 1005, 1007, 1021, 1023, 1028, 1038, 1051, 1051, 1057, 1061, 1069, 1071, 1177, 1198, 1216, 1218], "q = (0, 1/2, 1)": [49, 67, 74, 78, 87, 89, 93, 114, 117, 128, 129, 136, 137, 141, 141, 150, 151, 160, 184, 192, 203, 211, 217, 227, 233, 235, 241, 242, 252, 253, 262, 274, 274, 287, 288, 289, 293, 300, 303, 308, 316, 324, 326, 335, 336, 342, 353, 357, 372, 372, 376, 386, 387, 398, 413, 424, 430, 444, 444, 449, 451, 477, 479, 534, 536, 547, 547, 562, 564, 585, 592, 594, 596, 601, 602, 641, 643, 654, 658, 669, 670, 964, 968, 973, 979, 987, 990, 999, 1001, 1001, 1009, 1021, 1024, 1026, 1036, 1051, 1054, 1060, 1063, 1065, 1067, 1166, 1199, 1210, 1228], "q = (0, 0, 3/2)": [60, 60, 70, 70, 98, 111, 111, 113, 113, 118, 134, 134, 145, 145, 149, 167, 176, 183, 190, 190, 211, 212, 212, 224, 227, 236, 237, 237, 254, 254, 255, 255, 274, 274, 276, 276, 276, 281, 305, 311, 311, 311, 335, 335, 337, 352, 352, 357, 357, 383, 383, 398, 398, 400, 427, 436, 440, 440, 443, 443, 453, 484, 503, 540, 540, 543, 543, 566, 575, 584, 585, 597, 597, 602, 602, 647, 647, 655, 655, 660, 668, 963, 963, 971, 971, 985, 985, 994, 994, 1004, 1021, 1021, 1022, 1036, 1036, 1057, 1057, 1057, 1057, 1063, 1068, 1171, 1174, 1227, 1231]}, "dispersion_cm-1": {"(ζ, 0, 0)": {"ζ = 0": [0, 0, 0, 72, 72, 81, 87, 124, 126, 128, 149, 149, 155, 165, 165, 167, 172, 181, 182, 185, "…", 1079, 1185, 1195, 1206, 1221], "ζ = 3/4*": [51, 60, 73, 77, 81, 100, 102, 115, 121, 123, 130, 139, 143, 151, 154, "…", 1072, 1162, 1192, 1217, 1230], "ζ = 3/2": [49, 67, 74, 78, 87, 89, 93, 114, 117, 128, 129, 136, 137, 141, 141, "…", 1067, 1166, 1199, 1210, 1228]}, "(ζ, ζ, 0)": {"ζ = 0": [0, 0, 0, 72, 72, 81, 87, 124, 126, 128, 149, 149, 155, 165, 165, 167, 172, 181, 182, 185, "…", 1079, 1185, 1195, 1206, 1221], "ζ = 1/3*": [59, 61, 66, 77, 83, 95, 100, 106, 112, 115, 130, 132, 140, 145, 150, "…", 1069, 1175, 1196, 1212, 1223], "ζ = 1/2": [49, 67, 74, 78, 87, 89, 93, 114, 117, 128, 129, 136, 137, 141, 141, "…", 1067, 1166, 1199, 1210, 1228]}, "(0, 0, ζ)": {"ζ = 0": [0, 0, 0, 72, 72, 81, 81, 124, 126, 126, 149, 149, 155, 165, 165, 167, 172, 181, 182, 182, 201, 204, 204, 211, "…", 1079, 1125, 1206, 1213, 1239], "ζ = 3/4*": [50, 50, 72, 72, 75, 81, 81, 115, 123, 123, 148, 148, 152, 157, 157, 166, 173, 180, 180, 182, 201, 208, 208, "…", 1074, 1141, 1199, 1218, 1237], "ζ = 3/2": [60, 60, 70, 70, 98, 111, 111, 113, 113, 118, 134, 134, 145, 145, 149, 167, 176, 183, 190, 190, 211, 212, 212, "…", 1068, 1171, 1174, 1227, 1231]}}, "density_of_states": {"bin_width_cm-1": 100, "percent_of_modes": [6, 13, 17, 14, 10, 10, 8, 0, 0, 8, 12, 2, 2]}, "mean_frequency_cm-1": 501, "mean_frequency_by_element_cm-1": {"Ca": 162, "Ti": 330, "P": 642, "O": 508}, "debye_temperature_of_the_mean_frequency_K": 961, "widest_gap_cm-1": 282, "branch_groups": [{"branches": 63, "range_cm-1": [0, 503], "kinetic_energy_percent": {"O": 70, "Ti": 16}}, {"branches": 4, "range_cm-1": [531, 554], "kinetic_energy_percent": {"O": 61, "P": 34}}, {"branches": 2, "range_cm-1": [561, 575], "kinetic_energy_percent": {"O": 66, "P": 29}}, {"branches": 6, "range_cm-1": [582, 615], "kinetic_energy_percent": {"O": 55, "P": 32, "Ti": 12}}, {"branches": 6, "range_cm-1": [630, 680], "kinetic_energy_percent": {"O": 63, "P": 28}}, {"branches": 14, "range_cm-1": [962, 1038], "kinetic_energy_percent": {"O": 63, "P": 37}}, {"branches": 6, "range_cm-1": [1049, 1079], "kinetic_energy_percent": {"O": 94}}, {"branches": 4, "range_cm-1": [1125, 1239], "kinetic_energy_percent": {"O": 66, "P": 33}}], "zero_point_energy_meV_per_atom": 93.1, "vibrational_free_energy_meV_per_atom": {"50 K": 93, "100 K": 92, "200 K": 85, "298 K": 72, "600 K": 0, "1000 K": -145}, "vibrational_entropy_J_per_K_mol_atoms": {"50 K": 1.0, "100 K": 3.7, "200 K": 10.0, "298 K": 15.7, "600 K": 28.9, "1000 K": 40.5}, "isochoric_heat_capacity_J_per_K_mol_atoms": {"50 K": 2.2, "100 K": 6.1, "200 K": 12.2, "298 K": 16.0, "600 K": 21.5, "1000 K": 23.5}, "isochoric_specific_heat_at_298_K_J_per_g_K": 0.701, "mean_on_site_force_constant_N_per_m": {"Ca": 88, "Ti": 396, "P": 980, "O": 351}, "rms_displacement_along_one_axis_at_298_K_Å": {"Ca": 0.137, "Ti": 0.067, "P": 0.069, "O": 0.105}, "rms_displacement_along_one_axis_at_0_K_Å": {"Ca": 0.061, "Ti": 0.039, "P": 0.039, "O": 0.061}, "rms_displacement_by_axis_at_298_K_Å": {"Ca": {"c": 0.07, "perpendicular to c": 0.16}, "Ti": {"c": 0.064, "perpendicular to c": 0.069}, "P": {"c": 0.072, "perpendicular to c": 0.067}, "O": {"c": 0.108, "perpendicular to c": 0.104}}}, "ground_state": {"method": "r²SCAN", "program": "dft", "energy_above_hull_meV_per_atom": 0, "magnetic_order": "none"}, "notes_on_the_results": {"notes": ["The zone's boundary is listed only where a wave doubles the cell. The softest mode there has 70% of its kinetic energy on O and 21% on Ca. Ca moves furthest."]}, "run_times": {"this_property": ["r²SCAN single point, 164 runs: from 14 s (35 atoms, 4×4×4 k-mesh) to 1.7 min (70 atoms, 32 k-points) on 16 vCPUs (AMD EPYC), summing to 2.2 h.", "r²SCAN DFPT permittivity and Born charges with their ground state (35 atoms, 25 k-points, further k-points of its own for the field's response): 28 s on 16 vCPUs (AMD EPYC).", "phonopy, phonon spectrum and thermal properties from given force constants (35 atoms): 18 s on 4 vCPUs (AMD EPYC).", "phonopy, phonon density of states from given force constants (35 atoms): 8 s on 4 vCPUs (AMD EPYC).", "phonopy, phonon dispersion from given force constants (35 atoms): 2 s on 4 vCPUs (AMD EPYC).", "Together these used 36 vCPU-hours."]}}